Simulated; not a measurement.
{"formula": "MgZr3", "space_group": "P4/mmm", "property": "electric field gradients and quadrupole couplings", "method": {"name": "r²SCAN", "program": "dft", "known_error": "In our tests on 74 crystals, 83 quadrupole couplings of various elements lay typically 10% from the measured ones, and within 25% four times in five, though small ones can be far off."}, "notes": ["The gradients are for atoms at rest. Vzz is the tensor's principal value of largest size. A coupling is the size of eQVzz/h, for the isotope's tabulated quadrupole moment Q (Stone, IAEA, INDC(NDS)-0833, 2021). A site's number counts its element's sites in the structure's order."], "caution": "Some of these results are doubtful; see the notes after them.", "structure": {"cell": {"a": 3.163, "c": 9.267}, "sites": [["Mg", "1a", 0, 0, 0], ["Zr", "1b", 0, 0, 0.5], ["Zr", "2h", 0.5, 0.5, 0.2573]], "relaxed_in": "r²SCAN", "starting_structure": "a calculated one from the Alexandria database"}, "values": {"sites": {"Mg": {"Vzz_1e21_V_per_m2": -1.0, "asymmetry": 0.0, "Vzz_axis": "along c", "isotope": "25Mg", "quadrupole_coupling_size_MHz": 4.83, "highest_NQR_line_MHz": 1.45}, "Zr1": {"Vzz_1e21_V_per_m2": -0.73, "asymmetry": 0.0, "isotope": "91Zr", "quadrupole_coupling_size_MHz": 3.12, "highest_NQR_line_MHz": 0.936}, "Zr2": {"Vzz_1e21_V_per_m2": 0.94, "asymmetry": 0.0, "isotope": "91Zr", "quadrupole_coupling_size_MHz": 3.99, "highest_NQR_line_MHz": 1.2}}}, "ground_state": {"method": "r²SCAN", "program": "dft", "energy_above_hull_meV_per_atom": 35, "magnetic_order": "none"}, "notes_on_the_results": {"notes": ["At Zr1 and Zr2, a coarser mesh of k-points may change the gradient by up to a quarter, or by 0.04 × 10²¹ V/m² where it is small."]}, "run_times": {"this_property": ["r²SCAN single point with electric field gradients (4 atoms, 10,816 k-points): 12 s on 16 vCPUs (AMD EPYC).", "r²SCAN single point with electric field gradients (4 atoms, 4,056 k-points): 10 s on 4 vCPUs (AMD EPYC).", "Together these used 3.9 vCPU-minutes."]}}